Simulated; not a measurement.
{"formula": "LaZrTi", "space_group": "P4/nmm", "property": "orbital make-up of the electronic states", "method": {"name": "r²SCAN, with Löwdin's projections of the states", "program": "our DFT code", "known_error": "In our tests on 61 crystals, our DFT code and VASP agreed within 0.05 eV on a centre and 1 point on a share nine times in ten, but another choice of orbitals often changes a share by 10 to 60% of itself, and typically moves a centre by 0.1 eV, or by 0.3 for an early metal's d and 0.7 for a metal's p."}, "notes": ["Our DFT code projects the states on free atoms' orbitals, made orthogonal by Löwdin's method, and our own script averages over energy, so counts and shares are approximate.", "A shell's centre is the mean energy of the middle 80% of its filled states, over all its element's atoms, and its marks are the means around their 10% and 90% points. Its count includes its share of the bonds, so a formally empty shell has one too.", "Energies are from the Fermi level, and states are counted down to −12 eV, or −17 for La 5d, Zr 4d and Ti 3d. A shell may have gaps between its marks, so its centre is a mean and needn't be a level. Weight in a distant band can pull a mark far out, and the centre too.", "Densities of states are of both spins, and are converged to about 5%, except beside narrow peaks and in dips. Those at the Fermi level are averaged over about 0.1 eV, so beside a steep edge they take in its tail.", "The rest of the states lies in shells that aren't named, such as most elements' outer s, or in no orbital, as between the atoms. Most metals' empty p shells aren't projected on, so their neighbours' counts and shares take in part of that weight.", "The d shell of La is wide enough to take in part of the neighbours' states, so its weight in the filled states and at the Fermi level can be too high.", "The f shell of La is empty in the free atom, so its count is mixed in from other states, and its weight in the filled states and at the Fermi level depends much on the projection."], "values": {"filled_shells": {"La 5d": {"electrons_per_atom": 2.5, "centre_eV": -1.13, "lower_mark_eV": -2.3, "upper_mark_eV": -0.2}, "La 4f": {"electrons_per_atom": 0.1, "centre_eV": -0.62, "lower_mark_eV": -1.6, "upper_mark_eV": -0.1}, "Zr 4d": {"electrons_per_atom": 3.1, "centre_eV": -1.25, "lower_mark_eV": -2.4, "upper_mark_eV": -0.3}, "Ti 3d": {"electrons_per_atom": 2.9, "centre_eV": -1.14, "lower_mark_eV": -2.3, "upper_mark_eV": -0.2}}, "states_at_the_fermi_level_per_eV_per_atom": 1.1, "mean_states_per_eV_per_atom_in_ranges_from_the_fermi_level": {"−1.5 to 0 eV": 1.42, "−0.3 to 0 eV": 1.22, "0 to 0.3 eV": 1.36, "0 to 1.5 eV": 1.47}, "shares_at_the_fermi_level_percent": {"La 5d": 32, "Ti 3d": 29, "Zr 4d": 25, "La 4f": 5, "the rest": 10}, "states_at_the_fermi_level_per_eV_per_atom_of_its_element": {"La 5d": 1.05, "La 4f": 0.16, "Zr 4d": 0.83, "Ti 3d": 0.95}}, "structure": {"origin_choice": 2, "cell": {"a": 3.508, "c": 12.223}, "sites": [["La", "2c", 0.25, 0.25, 0.1142], ["Zr", "2c", 0.25, 0.25, 0.6896], ["Ti", "2c", 0.25, 0.25, 0.4525]], "relaxed_in": "r²SCAN", "starting_structure": "a calculated one from the Alexandria database"}, "ground_state": {"method": "r²SCAN", "program": "our DFT code", "energy_above_hull_meV_per_atom": 115, "magnetic_order": "none"}, "notes_on_the_results": {"notes": ["Within 1.5 eV of the Fermi level the density of states, per eV and atom and averaged over about 0.1 eV, is highest (1.78) at +0.70 eV. Within 1.5 eV of the Fermi level it is lowest (1.10) at the Fermi level."]}, "run_times": {"this_property": ["Our DFT code, r²SCAN single point with density of states (6 atoms, 300 k-points, 2,166-point k-mesh for the density of states): 29 s on 4 vCPUs (AMD EPYC)."]}}